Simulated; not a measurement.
{"subject": "Diffusion of one Zn adatom on Pd(111)", "series": ["Adatoms on Pd(111), in which the adatom changes", "Zn adatoms on metals' close-packed faces, in which the substrate's metal changes"], "substrate": "The cell has Pd₆₄ and one adatom, in 10.96 × 10.96 Å at 60°, and is 22.1 Å high. It was cut from the fcc crystal (a = 3.875 Å in PBEsol), with close-packed rows along x, and its lowest 32 atoms are held. The clean slab was relaxed in each semilocal method, also from one random shake, which found nothing lower by over 0.02 eV. No other reconstruction was tried, whatever the real face does.", "method": {"PBEsol": "Plane-wave PAW in the DFT code, with a cutoff of 420 eV (the middle of a smooth one), 3 × 3 k-points centred on Γ, Gaussian smearing of 0.15 eV extrapolated to zero, and a dipole correction. Sites and saddles were run without spin, unless a test of each found a lower magnetic state. Each site and saddle is converged to 0.03 eV/Å on DFT's own forces, and each saddle's DFT curvature along its path is negative or nearly zero, unless a doubt says otherwise. Forces had an SCF tolerance of 1e-6 eV an atom, which is looser than the default. Each energy had the default, and the program's search for lower electronic states. In a magnetic slab that search keeps the order of the slab's moments.", "r²SCAN+rVV10": "Converged in the same way at its own lattice constant (+0.4%), with a cutoff of 450 eV. Its points began at PBEsol's, and it had no search of its own for other sites or paths.", "RPBE": "Converged in the same way at its own lattice constant (+2.7%), with a cutoff of 420 eV. Its points began at PBEsol's, and it had no search of its own for other sites or paths.", "search": "The learned potential PET-MAD-S v1.6.0, corrected to this case's 9 PBEsol points, proposed the structures. From 6 unlike places it found 2 sites and traced 1 path between sites, and 4 exchanges with one surface atom, of which DFT followed the lowest if it came within about 0.6 eV of the hops. Every energy here is DFT's, but which sites a saddle joins, and the stability of each point in other directions, rest on that corrected potential. An exchange that DFT didn't follow can still end far below the adatom's lowest site.", "left_out": "The energies have no zero-point or thermal part, and no spin–orbit coupling. The cell is neutral, and the surface has no defects but those named."}, "known_errors": ["Against 87 measured barriers on flat faces, mostly of metals, r²SCAN+rVV10's median error is 26% (0.08 eV), more often too high than too low, which misses our mark of 20%. Between cases that share an adatom or a substrate and differ by over 0.1 eV, it has the right order in 169 of 186 pairs, with a mean error of 47% of the mean difference. The measurements have errors too, and those of different laboratories sometimes differ severalfold. On the 67 that all three have, the median errors are 25% in r²SCAN+rVV10, 26% in PBEsol and 19% in RPBE.", "Against 26 measured adsorption energies of metal atoms, nearly all on metals, r²SCAN+rVV10's median error is 26% (0.53 eV; always guessing the measured median gives 15%), and it binds too strongly in 21. That misses our mark of 10%.", "A harder search from other starts, begun on another potential, was made for 24 random cases of this sort. It changed none of 31 barriers by over 0.03 eV, and 2 more had a value in only one of the searches. Rearranged structures are only met by chance, and it met one over 0.1 eV below the usual search's lowest in 1 of those cases. In one its lowest site was 1.6 eV (20%) higher.", "In 15 random cases on flat metals, two more layers with a finer k-mesh and more vacuum changed barriers by a mean of 0.01 eV (2% of their mean size) and at most 0.03 eV, and adsorption energies by a mean of 0.04 eV (1% or less of their mean size) and at most 0.14 eV. In 1 case the larger cell gave no barrier. In one more the two cells' lowest sites were unlike structures, 2.8 eV apart.", "In 11 random cases on flat metals, a wider cell changed barriers by a mean of 0.01 eV (3% of their mean size) and at most 0.07 eV, and adsorption energies by a mean of 0.04 eV (1% of their mean size) and at most 0.11 eV. In one more the two cells' lowest sites were unlike structures, 1.1 eV apart."], "meanings": "An adsorption energy is from the clean slab and the free atom, and is negative where the atom binds. A barrier for hopping is the highest saddle on the lowest route that was found from the adatom's lowest site to a copy of it, less that site's energy. A structure counts as rearranged, and not as a site, if an atom of the slab has left its place, or if the adatom lies over 2 Å below where it would touch the slab from above (by covalent radii).", "doubts": ["Some of these results are doubtful; see the notes after them."], "energies_eV": {"barrier for hopping, in the easiest direction": {"PBEsol": 0.129, "r²SCAN+rVV10": 0.131, "RPBE": 0.107}, "adsorption energy": {"PBEsol": -2.216, "r²SCAN+rVV10": -2.293, "RPBE": -1.41}}, "agreement_between_methods": ["The barrier for hopping spans 0.024 eV among these 3 methods, or 20% of their mean size.", "The adsorption energy spans 0.883 eV among these 3 methods, or 45% of their mean size.", "They agree on the sign of each energy that more than one of them gives."], "rates_per_second": {"about": "At 25, 100, 250 and 400 °C, for crossing one copy of that saddle from the site that its barrier counts from, by transition-state theory with no tunnelling or recrossing. Every method takes PBEsol's prefactors, which treat the adatom alone, on a held slab, as a quantum harmonic oscillator. The prefactors haven't been checked against measurements, and an error of 0.1 eV in a barrier changes a rate 49-fold at 25 °C and 5.6-fold at 400 °C.", "hopping, in the easiest direction": {"prefactor": "2.2e12, 2.2e12, 2.2e12, 2.2e12 (from vibrations of 3.0, 3.0 and 5.6 THz at the site, and 4.0 and 5.7 THz across the saddle)", "note": "The barrier is under 3 kT from 250 °C in PBEsol, r²SCAN+rVV10 and RPBE. The motion is then no longer by separate hops, and the rate is only a scale.", "PBEsol": "1.5e10, 4.0e10, 1.3e11, 2.4e11", "r²SCAN+rVV10": "1.4e10, 3.8e10, 1.2e11, 2.3e11", "RPBE": "3.4e10, 8.0e10, 2.1e11, 3.5e11", "fastest_over_slowest": "2.5, 2.1, 1.7, 1.5"}}, "routes_in_PBEsol": {"barrier for hopping, in the easiest direction": "Routes of this height span the whole plane. On the corrected potential one of them has 2 moves, of 1.6 and 1.6 Å, and advances by (1.4, -2.4) Å."}, "sites_and_saddles_in_PBEsol": {"lowest site": {"place": "an hcp hollow (above an atom of the second layer)", "nearest_neighbours_A": "1 Pd at 2.45, 2 Pd at 2.46", "height_over_the_clean_slab's_outermost_atom_A": 1.85, "most_displaced_atom_of_the_slab": "Pd, by 0.06 Å", "adatom's_Bader_charge_e": 0.4, "adatom's_Hirshfeld_moment_muB": 0.0, "change_in_the_work_function_eV": -0.4, "atoms_around_the_adatom_A": "Zn 0.00 0.00 0.00; Pd -1.42 0.82 -1.83; Pd 1.41 0.82 -1.83; Pd 0.00 -1.64 -1.83; Pd 2.75 -1.59 -1.84; Pd 0.00 3.17 -1.84; Pd -2.75 -1.59 -1.84; Pd 0.00 0.00 -4.07"}, "saddle of the hop": {"energy_over_the_lowest_site_eV": 0.129, "place": "a bridge", "nearest_neighbours_A": "2 Pd at 2.39", "height_over_the_clean_slab's_outermost_atom_A": 1.86, "most_displaced_atom_of_the_slab": "Pd, by 0.10 Å", "adatom's_Bader_charge_e": 0.4, "adatom's_Hirshfeld_moment_muB": 0.0, "change_in_the_work_function_eV": -0.41, "adatom's_rough_share_of_the_motion_along_the_path": 0.95, "atoms_around_the_adatom_A": "Zn 0.00 0.00 0.00; Pd -0.75 -1.26 -1.89; Pd 0.72 1.28 -1.89; Pd 2.01 -1.16 -1.78; Pd -2.04 1.18 -1.78; Pd 0.67 -3.57 -1.85; Pd 3.43 1.20 -1.85; Pd -0.70 3.59 -1.85; Pd -3.46 -1.19 -1.85; Pd -0.70 0.40 -4.09"}, "other site 1": {"energy_over_the_lowest_site_eV": 0.014, "place": "an fcc hollow (above no atom of the second layer)", "nearest_neighbours_A": "3 Pd at 2.46", "height_over_the_clean_slab's_outermost_atom_A": 1.86, "most_displaced_atom_of_the_slab": "Pd, by 0.05 Å", "adatom's_Bader_charge_e": 0.4, "adatom's_Hirshfeld_moment_muB": 0.0, "change_in_the_work_function_eV": -0.42, "atoms_around_the_adatom_A": "Zn 0.00 0.00 0.00; Pd 0.00 1.63 -1.84; Pd -1.41 -0.82 -1.83; Pd 1.41 -0.82 -1.84; Pd 2.75 1.59 -1.84; Pd -2.75 1.59 -1.84; Pd 0.00 -3.17 -1.84"}}, "clean_surface": {"work_function_eV": {"PBEsol": 5.4, "r²SCAN+rVV10": 5.29, "RPBE": 5.04}, "top_layer's_d_band_centre_from_the_Fermi_level_eV": {"PBEsol": {"Pd": -1.79}}, "largest_Hirshfeld_moment_of_an_atom_muB": {"PBEsol": 0.0, "r²SCAN+rVV10": 0.5, "RPBE": 0.41}}, "free_atom": {"moment_muB": {"PBEsol": 0.0, "r²SCAN+rVV10": 0.0, "RPBE": 0.0}}, "notes_on_the_results": {"doubts": ["The clean slab is magnetic in r²SCAN+rVV10 (up to 0.50 μB on an atom) and RPBE (up to 0.41 μB on an atom), but not in PBEsol. That magnetism may be an error of the functional, which its values then carry."]}, "run_times": ["r²SCAN+rVV10 relaxation of a bulk metal in the DFT code (1 atoms): 9 s on 8 vCPUs (AMD EPYC).", "r²SCAN+rVV10 relaxation of a clean slab (64 atoms): 696 s on 16 vCPUs (AMD EPYC).", "PBEsol relaxation of a bulk metal in the DFT code (1 atoms): 7 s on 8 vCPUs (AMD EPYC).", "PBEsol relaxation of a clean slab, 2 runs (64 atoms): 76 to 222 s each on 16 vCPUs (AMD EPYC).", "search for sites and paths on the learned potential PET-MAD-S v1.6.0 (65 atoms): 170 s on 8 vCPUs (AMD EPYC).", "PBEsol single points that steer the search in the DFT code, 2 runs (65 atoms): 13 to 17 s each on one H100.", "search for sites and paths on the learned potential PET-MAD-S v1.6.0, corrected to the DFT points so far, 2 runs (65 atoms): 133 to 294 s each on 8 vCPUs (AMD EPYC, Intel Xeon).", "PBEsol points that settle a minimum, and its search for lower states, in the DFT code, 2 runs (65 atoms): 29 to 33 s each on one H100.", "PBEsol points that settle a saddle, and its search for lower states, in the DFT code (65 atoms): 69 s on one H100.", "PBEsol single point of a clean slab, with the search for lower states, in the DFT code (64 atoms): 229 s on 16 vCPUs (AMD EPYC).", "PBEsol states of a free atom in the DFT code (1 atoms): 11 s on 8 vCPUs (AMD EPYC).", "PBEsol single points for the adatom's vibrations in the DFT code, 2 runs (65 atoms): 17 to 22 s each on one H100.", "r²SCAN+rVV10 single point of a clean slab, with the search for lower states, in the DFT code (64 atoms): 250 s on 16 vCPUs (AMD EPYC).", "r²SCAN+rVV10 states of a free atom in the DFT code (1 atoms): 23 s on 8 vCPUs (AMD EPYC).", "r²SCAN+rVV10 points that settle a minimum, and its search for lower states, in the DFT code, 2 runs (65 atoms): 34 to 38 s each on one H100.", "r²SCAN+rVV10 points that settle a saddle, and its search for lower states, in the DFT code (65 atoms): 34 s on one H100.", "RPBE relaxation of a bulk metal in the DFT code (1 atoms): 12 s on 8 vCPUs (AMD EPYC).", "RPBE relaxation of a clean slab, 2 runs (64 atoms): 30 to 203 s each on 16 vCPUs (AMD EPYC).", "RPBE single point of a clean slab, with the search for lower states, in the DFT code (64 atoms): 193 s on 16 vCPUs (AMD EPYC).", "RPBE states of a free atom in the DFT code (1 atoms): 7 s on 8 vCPUs (AMD EPYC).", "RPBE points that settle a minimum, and its search for lower states, in the DFT code, 2 runs (65 atoms): 39 to 41 s each on one H100.", "RPBE points that settle a saddle, and its search for lower states, in the DFT code (65 atoms): 32 s on one H100."]}